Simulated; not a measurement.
{"formula": "Pb8Ti8O23", "space_group": "Pm", "property": "orbital make-up of the electronic states", "method": {"name": "r²SCAN+U (U = 1.4 eV on Ti), with Löwdin's projections of the states", "program": "our DFT code", "known_error": "In our tests on eleven compounds of Cr to Ni, VASP's U, which acts on other orbitals than our DFT code's, gave the d states 1 to 9 points more of the valence edge, in one made the lowest empty state another band's, and moved the d states' centre up by up to 0.4 eV and the anion's p down by up to 0.6 in the five where those were compared, while another choice of orbitals often changes a share by 10 to 60% of itself."}, "notes": ["Our DFT code projects the states on free atoms' orbitals, made orthogonal by Löwdin's method, and our own script averages over energy, so counts and shares are approximate.", "A shell's centre is the mean energy of the middle 80% of its filled states, over all its element's atoms, and its marks are the means around their 10% and 90% points. Its count includes its share of the bonds, so a formally empty shell has one too.", "What a shell has below the lowest energy that is counted, as in the 2s bands of N, O and F, is left out, so its count can be short.", "Energies are from the valence-band top, and states are counted down to −12 eV, or −17 for Pb 6s. A shell may have gaps between its marks, so its centre is a mean and needn't be a level. Weight in a distant band can pull a mark far out, and the centre too.", "The U lowers the filled states of the shell that it acts on and raises the empty ones, so these figures depend on its size.", "The shares of the highest filled and the lowest empty state are means over any states that are degenerate with them. Those within 0.3 eV can differ, since a flatter band nearby can outweigh that state.", "The rest of the states lies in shells that aren't named, such as most elements' outer s, or in no orbital, as between the atoms. Most metals' empty p shells aren't projected on, so their neighbours' counts and shares take in part of that weight.", "These states are calculated without spin–orbit coupling, which would split Pb 6p.", "The remaining notes are on the crystal's structure and ground state.", "In our tests on oxides, the gap in r²SCAN with a U missed measured ones by 0.5 eV on average, and was about as often too wide as too narrow."], "caution": "The crystal's structure or ground state is in some doubt; see the notes after the results.", "structure": {"cell": {"a": 11.626, "b": 3.878, "c": 12.365, "beta": 111}, "sites": [["Pb", "1a", 0, 0, 0], ["Pb", "1a", 0.123, 0, 0.7565], ["Pb", "1a", 0.2516, 0, 0.5049], ["Pb", "1a", 0.3752, 0, 0.2537], ["Pb", "1a", 0.4993, 0, 0.0043], ["Pb", "1a", 0.6279, 0, 0.7559], ["Pb", "1a", 0.7531, 0, 0.5075], ["Pb", "1a", 0.8759, 0, 0.2547], ["Ti", "1b", 0.019, 0.5, 0.5158], ["Ti", "1b", 0.1417, 0.5, 0.2647], ["Ti", "1b", 0.2645, 0.5, 0.014], ["Ti", "1b", 0.3921, 0.5, 0.7655], ["Ti", "1b", 0.5194, 0.5, 0.5172], ["Ti", "1b", 0.6429, 0.5, 0.267], ["Ti", "1b", 0.7674, 0.5, 0.0169], ["Ti", "1b", 0.8984, 0.5, 0.7697], ["O", "1a", 0.0528, 0, 0.5413], ["O", "1a", 0.1782, 0, 0.2899], ["O", "1a", 0.301, 0, 0.0388], ["O", "1a", 0.4276, 0, 0.7902], ["O", "1a", 0.556, 0, 0.5416], ["O", "1a", 0.6787, 0, 0.2892], ["O", "1a", 0.8036, 0, 0.0375], ["O", "1b", -0.0094, 0.5, 0.1646], ["O", "1b", 0.1161, 0.5, 0.4149], ["O", "1b", 0.1114, 0.5, 0.912], ["O", "1b", 0.24, 0.5, 0.1636], ["O", "1b", 0.2412, 0.5, 0.6642], ["O", "1b", 0.364, 0.5, 0.915], ["O", "1b", 0.3683, 0.5, 0.4162], ["O", "1b", 0.4918, 0.5, 0.6657], ["O", "1b", 0.4915, 0.5, 0.1663], ["O", "1b", 0.6178, 0.5, 0.4161], ["O", "1b", 0.616, 0.5, 0.9166], ["O", "1b", 0.7414, 0.5, 0.1647], ["O", "1b", 0.7461, 0.5, 0.6681], ["O", "1b", 0.8651, 0.5, 0.9124], ["O", "1b", 0.868, 0.5, 0.4149], ["O", "1b", 0.9894, 0.5, 0.6656]], "relaxed_in": "r²SCAN+U (U = 1.4 eV on Ti)", "starting_structure": "a calculated one from the Alexandria database"}, "values": {"filled_shells": {"Pb 6s": {"electrons_per_atom": 1.8, "centre_eV": -7.76, "lower_mark_eV": -9.7, "upper_mark_eV": -3.1}, "Pb 6p": {"electrons_per_atom": 1.0, "centre_eV": -5.5, "lower_mark_eV": -7.0, "upper_mark_eV": -2.5}, "Ti 3d": {"electrons_per_atom": 2.0, "centre_eV": -5.6, "lower_mark_eV": -7.4, "upper_mark_eV": -3.2}, "O 2p": {"electrons_per_atom": 4.9, "centre_eV": -5.02, "lower_mark_eV": -7.1, "upper_mark_eV": -3.4}}, "shares_within_0.3_eV_of_the_valence_band_top_percent": {"Pb 6p": 39, "Ti 3d": 37, "O 2p": 15, "Pb 6s": 1, "the rest": 8}, "shares_within_0.3_eV_of_the_conduction_band_bottom_percent": {"Ti 3d": 95, "O 2p": 3, "Pb 6p": 1, "the rest": 1}, "shares_of_the_highest_filled_state_percent": {"Pb 6p": 40, "Ti 3d": 36, "O 2p": 16, "Pb 6s": 1, "the rest": 6}, "shares_of_the_lowest_empty_state_percent": {"Ti 3d": 99}}, "ground_state": {"method": "r²SCAN+U", "program": "our DFT code", "energy_above_hull_meV_per_atom": 69, "magnetic_order": "none"}, "notes_on_the_results": {"notes": ["The remaining notes are on the crystal's structure and ground state.", "The ground state's band edges weren't searched for again with spin–orbit coupling, so its gap with that may be too wide."]}, "run_times": {"this_property": ["Our DFT code, r²SCAN+U single point with density of states (39 atoms, 72 k-points, 350-point k-mesh for the density of states): 9.6 min on 16 vCPUs (Intel Xeon)."]}}